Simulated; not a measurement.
{"formula": "CaF2", "space_group": "Fm-3m", "property": "relaxed structure and ground state", "method": {"name": "vdW-DF2", "program": "VASP 6.6.1", "in_general": "The crystal is relaxed with density functional theory in VASP, a plane-wave PAW code, using vdW-DF2, a nonlocal van der Waals functional, with spin. DFT starts from a learned potential's guess (PET-MAD or PET-OMat) where that lies near the starting structure, and from the starting structure too where the guess goes far. A few collinear magnetic orders are tried wherever a moment survives, and the relaxation keeps the starting symmetry unless such an order lowers it. All this is at 0 K, for perfectly ordered crystals, without zero-point energy, spin–orbit coupling or a Hubbard U. VASP gives the energies, forces and stresses, and our own optimiser moves the atoms and the cell, with the stress corrected for the finite cutoff."}, "structure": {"cell": {"a": 5.543}, "sites": [["Ca", "4a", 0, 0, 0], ["F", "8c", 0.25, 0.25, 0.25]], "relaxed_in": "vdW-DF2", "starting_structure": "a measured one from the Crystallography Open Database", "before_relaxation": {"space_group": "Fm-3m", "cell": {"a": 5.463}, "sites": [["Ca", "4a", 0, 0, 0], ["F", "8c", 0.25, 0.25, 0.25]]}}, "values": {"volume_Å3_per_atom": 14.19, "density_g_per_cm3": 3.05, "formation_energy_eV_per_atom": -4.297, "band_gap_eV": 6.86, "least_direct_gap_eV": 7.11, "magnetic_order": "none"}, "measured": ["Measured at 298 K: a = 5.463 Å (Schreyer et al., Journal of Applied Crystallography, 2014; COD 2300449). The relaxed volume is 4.5% larger."], "notes_on_the_results": {"notes": ["Relaxed CaF₂: space group Fm-3m, 3 atoms in the primitive cell, 14.19 Å³ per atom, 3.05 g/cm³", "Neighbours: Ca has 8 F at 2.40 Å [CaF₈ cube]. F has 4 Ca at 2.40 Å. The shortest Ca–Ca distance is 3.92 Å.", "Formation energy: −4.297 eV per atom, from fcc Ca (space group Fm-3m) and F₂ molecules.", "Magnetism: no moments survive from a start with parallel spins.", "Band gap (vdW-DF2): 6.86 eV, indirect, from X to Γ. The least direct gap is 7.11 eV, at Γ."]}, "run_times": {"this_calculation": ["VASP, vdW-DF2 single point, 2 runs (3 atoms): 11 s (5×5×5 k-mesh, spin-polarised, light settings) and 16 s (8×8×8 k-mesh) on 16 vCPUs (AMD EPYC).", "The learned potential PET-OMat, finite-difference Hessian to precondition DFT's relaxation (3 atoms): 8 s on 4 vCPUs (AMD EPYC).", "VASP, vdW-DF2 relaxation (3 atoms, 5×5×5 k-mesh, 3 steps): 23 s on 16 vCPUs (AMD EPYC).", "VASP, vdW-DF2 single point with band energies (3 atoms, 6×6×6 k-mesh, bands at 80 k-points): 19 s on 16 vCPUs (AMD EPYC).", "Together these used 19 vCPU-minutes."]}}